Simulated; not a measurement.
{"formula": "Ti5MoRh4", "space_group": "P4/mmm", "property": "plasma frequency and Fermi velocity", "method": {"name": "r²SCAN", "program": "The DFT code and BoltzTraP2 26.3.1", "known_error": "In our tests on 28 metals, its plasma frequencies missed the measured ones by 13% in the median and were mostly too high, most of all in the magnets Fe and FeSn, at 1.7 and 2.6 times the measured."}, "notes": ["BoltzTraP2 interpolated the bands from 5865 irreducible k-points. The sums over the Fermi surface are at 300 K, without spin–orbit coupling. The plasma frequency is Drude's, unscreened. All electrons are taken to have one mean free path λ, which isn't calculated. Correlations that make electrons heavier are left out."], "values": {"plasma_frequency_eV": 4.07, "rms_fermi_velocity_1e5_m_per_s": 3.38, "resistivity_times_mean_free_path_1e-16_ohm_m2": 10.7, "lowest_plasma_frequency_eV": 2.05, "highest_plasma_frequency_eV": 4.77, "resistivity_times_mean_free_path_along_best_axis_1e-16_ohm_m2": 7.83, "resistivity_times_mean_free_path_along_worst_axis_1e-16_ohm_m2": 39.7}, "structure": {"cell": {"a": 3.13, "c": 15.234}, "sites": [["Ti", "1a", 0, 0, 0], ["Ti", "2g", 0, 0, 0.1988], ["Ti", "2g", 0, 0, 0.4016], ["Mo", "1d", 0.5, 0.5, 0.5], ["Rh", "2h", 0.5, 0.5, 0.0983], ["Rh", "2h", 0.5, 0.5, 0.2932]], "relaxed_in": "r²SCAN", "starting_structure": "a calculated one from the Alexandria database"}, "ground_state": {"method": "r²SCAN", "program": "dft", "energy_above_hull_meV_per_atom": 50, "magnetic_order": "none"}, "notes_on_the_results": {"notes": ["The plasma frequency is 4.77 eV in the ab plane and 2.05 along c, with a root mean square of 4.07. On their own k-mesh, these sums have 0.83 states per eV and atom at the Fermi level.", "The resistivity times λ is 7.83 × 10⁻¹⁶ Ω m² in the ab plane and 39.7 along c, with a harmonic mean of 10.7."]}, "run_times": {"this_property": ["r²SCAN single point with band energies (10 atoms, 324 k-points, bands at 63 k-points): 14 s on 4 vCPUs (AMD EPYC).", "r²SCAN single point with band energies, 16 runs (10 atoms, 324 k-points): from 9 s (bands at 320 k-points) to 43 s (bands at 1,120 k-points) on 16 vCPUs, summing to 6.8 min.", "BoltzTraP2, band interpolation and Boltzmann transport, 5 runs (10 atoms, 9 bands): from 3 s (63 irreducible k-points) to 38 s (2,240 irreducible k-points) on 4 vCPUs (AMD EPYC), summing to 54 s.", "BoltzTraP2, band interpolation and Boltzmann transport (10 atoms, 9 bands, 5,865 irreducible k-points): 3.0 min on 32 vCPUs (AMD EPYC).", "Together these used 3.5 vCPU-hours."]}}